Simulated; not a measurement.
{"material": "amorphous Hf₀.₆La₀.₄O₁.₈ on monolayer MoTe₂", "family": "amorphous insulators on monolayer channels", "design": {"channel": "MoTe2", "host": "Hf", "guest": "La", "share": 0.4, "nitrogen": 0}, "what": "one periodic stack of amorphous Hf₀.₆La₀.₄O₁.₈ and monolayer MoTe₂, with two interfaces", "formula": "Hf27La18Mo12H8O85Te24", "method": "A stack is periodic, with one perfect trigonal prismatic sheet of 12 formula units between the two faces of a film of the insulator. The film was melted and quenched alone by the learned potential PET-MAD, with every mass set to 25 u, and four hydrogens on each face, which extra anions balance (two H₂O in an oxide). Restraints kept it within 21 Å, the anions apart, and each hydrogen on an anion near its face. That potential, with D3's dispersion, laid the sheet on the film and set the stack's height. Then r²SCAN+rVV10 relaxed its atoms for up to about eight steps at Γ, and r²SCAN at one other k-point lined up the sheet and the film's middle by the potentials at their atoms. The insulator's edges are medians over 6 cells of the glass alone, which PET-MAD quenched and r²SCAN relaxed. They are from PBE0 with 1/ε∞ of exact exchange, in one snapshot of PET-MAD's zero-point and 300 K vibrations. The sheet is cut from the 2H crystal, as r²SCAN+rVV10 relaxes that. Its edges are the free sheet's in HSE06, each moved as spin–orbit coupling moves r²SCAN's. The code is our DFT code, but for the crystal, the spin–orbit shifts and the glass's ε∞, which are VASP's.", "check_against_measurements": {"summary": "This method failed its check, against 20 barriers for holes by photoemission on MoS₂ and WS₂ of one or more layers. A change of insulator was 1.31 eV off (root mean square), where 0.5 was allowed and predicting no change gives 1.28. The values were 1.0 eV off, and the worst, one each of TiO₂ and ZnO, 2.5 eV. Three changes of channel on silica were 0.95 eV off, against 0.57. Six conduction edges by internal photoemission were from 0.4 eV too low to 1.4 eV too high. These figures are from before hydrogen was tethered to the anions in the melt. The channel's gap, which the barrier for electrons subtracts, is unchecked, as are the density, the permittivity and the bonds.", "properties": {}}, "caveats": ["The barriers rest on the dipoles of the film's faces, which the potential and the assumed amount of hydrogen set, and the standard errors leave that out. The potential feels no long-range field, and nothing keeps a film unpolarised. So a stack's barriers are for the film's middle, between faces whose own can differ by 2 eV. An insulator that is grown on a sheet may meet it quite differently, and its screening of the sheet's gap isn't included.", "A stack has a gap if r²SCAN gives it over 0.3 eV at its one k-point. The others are averaged in, and the mean is unsound if they are the majority.", "By our own rule, a cell is partly crystallised if its cations' strongest Bragg peak is over half a perfect crystal's. Glassy ones have 0.15 to 0.4 of it, and some lie between.", "The hybrid's gaps of these glasses can miss those of real films by about 2 eV either way. Silica's is 9.9 eV against a measured 8.9 (Afanas'ev and Stesmans, 2000).", "The quick quench leaves defects in some films, such as molecules of water, or silicon with under four anions."], "this_stack": {"electron_barrier_ev": 2.963, "hole_barrier_ev": 1.499, "r2scan_gap_at_one_k_point_ev": 1.505}, "mean_of_all_stacks": {"electron_barrier_ev": 2.554, "hole_barrier_ev": 1.907, "percent_with_a_gap": 100.0}, "partly_crystallised": false, "strongest_bragg_peak_of_the_cations": 0.28, "closest_pair_across_without_hydrogen": {"atoms": "Te–O", "angstrom": 2.99}, "hydrogens_on_no_anion": 0, "oxygens_with_two_or_more_hydrogens": 0, "quench_ps": 13.8, "structure_from_learned_potential": {"lattice_angstrom": [[12.271, 0.0, 0.0], [-6.135, 10.627, 0.0], [0.0, 0.0, 25.268]], "sites_fractional": [["Mo", 0.1347, 0.6479, 0.0517], ["Te", 0.8021, 0.3158, 0.98], ["Te", 0.8023, 0.3148, 0.1224], ["Mo", 0.3021, 0.9823, 0.0511], ["Te", 0.9689, 0.6485, 0.9801], ["Te", 0.9676, 0.6498, 0.1217], ["Mo", 0.1356, 0.1498, 0.0508], ["Te", 0.8036, 0.8161, 0.9789], ["Te", 0.8021, 0.8168, 0.1218], ["Mo", 0.3017, 0.4821, 0.0505], ["Te", 0.9697, 0.1498, 0.9791], ["Te", 0.968, 0.1487, 0.1216], ["Mo", 0.4672, 0.8147, 0.0491], ["Te", 0.1353, 0.4827, 0.9796], ["Te", 0.1354, 0.4811, 0.1217], ["Mo", 0.4706, 0.3165, 0.0522], ["Te", 0.1362, 0.9824, 0.9797], ["Te", 0.1355, 0.9841, 0.1212], ["Mo", 0.6377, 0.65, 0.05], ["Te", 0.3049, 0.3159, 0.9807], ["Te", 0.3019, 0.316, 0.1219], ["Mo", 0.8028, 0.9822, 0.0499], ["Te", 0.4691, 0.6485, 0.9784], ["Te", 0.4693, 0.6488, 0.1198], ["Mo", 0.6357, 0.1497, 0.051], ["Te", 0.2974, 0.8127, 0.9805], ["Te", 0.3037, 0.8163, 0.1216], ["Mo", 0.802, 0.4817, 0.0514], ["Te", 0.4691, 0.1499, 0.9808], ["Te", 0.4691, 0.1484, 0.1229], ["Mo", 0.9688, 0.8168, 0.0507], ["Te", 0.6367, 0.4812, 0.9802], ["Te", 0.6366, 0.4841, 0.1223], ["Mo", 0.9688, 0.3157, 0.0507], ["Te", 0.6351, 0.9831, 0.9792], ["Te", 0.6342, 0.9806, 0.1196], ["Hf", 0.108, 0.2173, 0.7856], ["Hf", 0.65, 0.1083, 0.4711], ["La", 0.7652, 0.4194, 0.7383], ["O", 0.1406, 0.7902, 0.828], ["La", 0.0948, 0.0883, 0.6668], ["O", 0.5395, 0.8954, 0.3227], ["La", 0.3604, 0.5314, 0.8313], ["O", 0.9206, 0.3531, 0.7204], ["O", 0.5822, 0.8127, 0.4187], ["O", 0.6869, 0.2871, 0.4627], ["O", 0.6964, 0.6617, 0.3706], ["Hf", 0.2748, 0.5865, 0.3159], ["Hf", 0.4363, 0.4805, 0.4811], ["Hf", 0.2746, 0.4416, 0.7003], ["O", 0.4774, 0.9008, 0.7739], ["O", 0.0445, 0.0642, 0.4433], ["O", 0.7263, 0.0928, 0.4023], ["O", 0.9446, 0.7718, 0.7569], ["O", 0.315, 0.8869, 0.3608], ["O", 0.4417, 0.4767, 0.6722], ["O", 0.1777, 0.4174, 0.7738], ["O", 0.7126, 0.9805, 0.7202], ["O", 0.7003, 0.9524, 0.5949], ["La", 0.2851, 0.9945, 0.4482], ["La", 0.8609, 0.8167, 0.3253], ["O", 0.9657, 0.1427, 0.7285], ["La", 0.3939, 0.9537, 0.2843], ["O", 0.4087, 0.6209, 0.7385], ["O", 0.3143, 0.7754, 0.5805], ["O", 0.6249, 0.7383, 0.67], ["O", 0.0413, 0.2149, 0.5371], ["O", 0.4996, 0.0497, 0.4215], ["O", 0.1989, 0.5726, 0.6794], ["O", 0.1908, 0.8868, 0.2439], ["O", 0.3563, 0.6699, 0.3832], ["La", 0.9756, 0.6802, 0.5309], ["O", 0.8965, 0.8926, 0.6822], ["O", 0.9379, 0.1178, 0.8299], ["Hf", 0.7733, 0.8418, 0.6199], ["O", 0.1073, 0.5825, 0.3376], ["Hf", 0.0819, 0.0531, 0.521], ["O", 0.7523, 0.5302, 0.5183], ["Hf", 0.5271, 0.6502, 0.3778], ["La", 0.02, 0.3863, 0.4776], ["O", 0.0998, 0.6065, 0.492], ["O", 0.8322, 0.982, 0.3544], ["Hf", 0.4393, 0.8567, 0.4028], ["Hf", 0.2135, 0.3435, 0.5635], ["Hf", 0.3283, 0.8498, 0.8226], ["O", 0.4032, 0.3948, 0.5558], ["Hf", 0.2765, 0.6714, 0.517], ["O", 0.6856, 0.537, 0.699], ["O", 0.0795, 0.706, 0.6225], ["O", 0.9387, 0.5708, 0.6982], ["O", 0.092, 0.0394, 0.7807], ["O", 0.2807, 0.667, 0.8304], ["Hf", 0.7103, 0.0732, 0.3224], ["O", 0.8943, 0.4279, 0.5557], ["O", 0.0112, 0.247, 0.3996], ["O", 0.9066, 0.6541, 0.4333], ["Hf", 0.1316, 0.8981, 0.7698], ["O", 0.3246, 0.8147, 0.4656], ["O", 0.3065, 0.727, 0.2631], ["O", 0.5751, 0.3268, 0.5846], ["Hf", 0.625, 0.8022, 0.4984], ["O", 0.8763, 0.2137, 0.3], ["O", 0.2193, 0.3003, 0.8523], ["La", 0.5064, 0.9835, 0.5851], ["O", 0.9385, 0.9991, 0.5837], ["O", 0.6932, 0.1663, 0.5531], ["O", 0.6662, 0.1952, 0.7126], ["Hf", 0.9598, 0.742, 0.6764], ["O", 0.1899, 0.4009, 0.3373], ["O", 0.1774, 0.4892, 0.5567], ["La", 0.5672, 0.7835, 0.2449], ["O", 0.4454, 0.0937, 0.521], ["O", 0.1601, 0.3487, 0.6394], ["O", 0.4966, 0.4844, 0.7953], ["O", 0.2419, 0.3796, 0.4792], ["O", 0.4577, 0.6172, 0.3025], ["O", 0.5945, 0.1443, 0.3135], ["O", 0.9638, 0.6964, 0.3148], ["O", 0.8455, 0.1746, 0.4857], ["O", 0.8923, 0.446, 0.2979], ["La", 0.0098, 0.4398, 0.6316], ["O", 0.5639, 0.9301, 0.5036], ["Hf", 0.8825, 0.0692, 0.4236], ["O", 0.2157, 0.7807, 0.7331], ["O", 0.2668, 0.1506, 0.4976], ["O", 0.5408, 0.3994, 0.4572], ["La", 0.5545, 0.2556, 0.3829], ["O", 0.9424, 0.417, 0.4003], ["Hf", 0.7115, 0.5567, 0.4389], ["O", 0.1273, 0.9133, 0.6871], ["Hf", 0.2422, 0.7442, 0.6577], ["O", 0.4398, 0.8684, 0.6701], ["O", 0.6395, 0.7564, 0.7748], ["O", 0.6628, 0.7221, 0.5611], ["Hf", 0.006, 0.3645, 0.3351], ["O", 0.7342, 0.7793, 0.2601], ["O", 0.3381, 0.1601, 0.3841], ["O", 0.2308, 0.2633, 0.7244], ["O", 0.734, 0.4622, 0.3772], ["Hf", 0.9251, 0.5613, 0.3698], ["O", 0.803, 0.9484, 0.4898], ["La", 0.2192, 0.2649, 0.3981], ["Hf", 0.568, 0.5872, 0.7323], ["O", 0.3936, 0.0872, 0.6271], ["La", 0.0807, 0.6576, 0.2554], ["O", 0.4245, 0.642, 0.5057], ["O", 0.8942, 0.4997, 0.8146], ["O", 0.4256, 0.9498, 0.8851], ["O", 0.8786, 0.2047, 0.6276], ["O", 0.1098, 0.466, 0.2568], ["La", 0.0956, 0.5733, 0.7733], ["Hf", 0.8202, 0.1689, 0.7021], ["O", 0.3242, 0.0067, 0.7855], ["Hf", 0.7142, 0.348, 0.5362], ["O", 0.6091, 0.6392, 0.4624], ["La", 0.4496, 0.0517, 0.7149], ["O", 0.6953, 0.0091, 0.2431], ["O", 0.4111, 0.4761, 0.4012], ["Hf", 0.8459, 0.1022, 0.5593], ["O", 0.8446, 0.711, 0.6138], ["Hf", 0.3898, 0.1917, 0.5655], ["Hf", 0.5443, 0.8204, 0.7244], ["La", 0.6099, 0.5325, 0.6072], ["O", 0.0888, 0.8977, 0.5151], ["La", 0.8504, 0.917, 0.7692], ["O", 0.2078, 0.1658, 0.5888], ["H", 0.1685, 0.9266, 0.2164], ["H", 0.8102, 0.3797, 0.2877], ["H", 0.1194, 0.4145, 0.2307], ["H", 0.7699, 0.065, 0.2236], ["H", 0.9393, 0.1221, 0.868], ["H", 0.4685, 0.0395, 0.881], ["H", 0.2407, 0.254, 0.8769], ["H", 0.9015, 0.5725, 0.8327]]}, "structure_after_r2scan": {"lattice_angstrom": [[12.271, 0.0, 0.0], [-6.135, 10.627, 0.0], [0.0, 0.0, 25.268]], "sites_fractional": [["Mo", 0.107, 0.5956, 0.0465], ["Te", 0.7703, 0.2623, 0.9751], ["Te", 0.7706, 0.2616, 0.1191], ["Mo", 0.2706, 0.9283, 0.0467], ["Te", 0.9377, 0.5946, 0.9761], ["Te", 0.9392, 0.5965, 0.1171], ["Mo", 0.1054, 0.0957, 0.0475], ["Te", 0.7716, 0.7619, 0.9745], ["Te", 0.7731, 0.7619, 0.1192], ["Mo", 0.2694, 0.4268, 0.0471], ["Te", 0.9376, 0.0948, 0.9769], ["Te", 0.9365, 0.095, 0.1181], ["Mo", 0.4352, 0.7628, 0.0453], ["Te", 0.1044, 0.428, 0.975], ["Te", 0.1038, 0.428, 0.1179], ["Mo", 0.4386, 0.2647, 0.0494], ["Te", 0.1052, 0.9301, 0.9749], ["Te", 0.1036, 0.9285, 0.1176], ["Mo", 0.6084, 0.5969, 0.047], ["Te", 0.2727, 0.2611, 0.9774], ["Te", 0.2698, 0.2624, 0.1197], ["Mo", 0.7708, 0.9252, 0.0472], ["Te", 0.438, 0.5943, 0.9763], ["Te", 0.4386, 0.597, 0.1169], ["Mo", 0.6052, 0.0969, 0.047], ["Te", 0.2692, 0.7627, 0.9742], ["Te", 0.2713, 0.7626, 0.1179], ["Mo", 0.77, 0.4267, 0.0475], ["Te", 0.4376, 0.0993, 0.9768], ["Te", 0.4375, 0.0943, 0.1189], ["Mo", 0.9375, 0.7636, 0.0461], ["Te", 0.604, 0.4275, 0.9764], ["Te", 0.6069, 0.4313, 0.1196], ["Mo", 0.9362, 0.263, 0.0469], ["Te", 0.6059, 0.9297, 0.9756], ["Te", 0.6029, 0.9271, 0.1161], ["Hf", 0.1299, 0.2294, 0.7824], ["Hf", 0.6705, 0.1327, 0.4651], ["La", 0.7793, 0.4315, 0.745], ["O", 0.1562, 0.8106, 0.8353], ["La", 0.1068, 0.086, 0.6676], ["O", 0.5322, 0.9303, 0.328], ["La", 0.3861, 0.5472, 0.8282], ["O", 0.9386, 0.3672, 0.7226], ["O", 0.599, 0.8309, 0.4168], ["O", 0.6966, 0.3067, 0.4624], ["O", 0.6948, 0.6677, 0.3686], ["Hf", 0.276, 0.6137, 0.3277], ["Hf", 0.441, 0.5008, 0.4831], ["Hf", 0.2946, 0.4563, 0.6987], ["O", 0.4933, 0.9128, 0.774], ["O", 0.0609, 0.0913, 0.4455], ["O", 0.7404, 0.1023, 0.3966], ["O", 0.9499, 0.7885, 0.7619], ["O", 0.3024, 0.8827, 0.3796], ["O", 0.4645, 0.4878, 0.6737], ["O", 0.1981, 0.4272, 0.7717], ["O", 0.7226, 0.9936, 0.7144], ["O", 0.6968, 0.949, 0.5811], ["La", 0.28, 0.0006, 0.4527], ["La", 0.841, 0.8123, 0.3116], ["O", 0.9809, 0.1538, 0.7274], ["La", 0.3736, 0.9868, 0.308], ["O", 0.4259, 0.6329, 0.7369], ["O", 0.304, 0.7779, 0.5863], ["O", 0.6336, 0.7514, 0.6666], ["O", 0.0453, 0.2288, 0.5389], ["O", 0.5121, 0.0728, 0.418], ["O", 0.2093, 0.595, 0.6813], ["O", 0.2003, 0.9064, 0.2439], ["O", 0.3622, 0.6883, 0.3954], ["La", 0.9808, 0.6913, 0.5338], ["O", 0.9051, 0.8974, 0.682], ["O", 0.964, 0.1329, 0.8298], ["Hf", 0.7838, 0.8542, 0.6173], ["O", 0.1058, 0.6014, 0.3419], ["Hf", 0.0856, 0.0692, 0.5223], ["O", 0.759, 0.5415, 0.5205], ["Hf", 0.5326, 0.6637, 0.3799], ["La", 0.0298, 0.4002, 0.4769], ["O", 0.1092, 0.6221, 0.4906], ["O", 0.8759, 0.9838, 0.3555], ["Hf", 0.4557, 0.8773, 0.4158], ["Hf", 0.2182, 0.355, 0.5642], ["Hf", 0.337, 0.8527, 0.8209], ["O", 0.4099, 0.4125, 0.557], ["Hf", 0.2785, 0.6809, 0.5215], ["O", 0.7298, 0.578, 0.6989], ["O", 0.0654, 0.6922, 0.6243], ["O", 0.9584, 0.5864, 0.7105], ["O", 0.1124, 0.0517, 0.7742], ["O", 0.2927, 0.6715, 0.8314], ["Hf", 0.6948, 0.1075, 0.3199], ["O", 0.9012, 0.4371, 0.5559], ["O", 0.0165, 0.2586, 0.3964], ["O", 0.9118, 0.6691, 0.4361], ["Hf", 0.1413, 0.9001, 0.7719], ["O", 0.3441, 0.8469, 0.4816], ["O", 0.305, 0.7501, 0.2722], ["O", 0.5834, 0.3396, 0.5854], ["Hf", 0.6426, 0.824, 0.4995], ["O", 0.8733, 0.2277, 0.3005], ["O", 0.252, 0.3124, 0.8472], ["La", 0.4908, 0.9838, 0.5753], ["O", 0.9435, 0.0152, 0.5861], ["O", 0.6956, 0.1731, 0.5493], ["O", 0.6853, 0.215, 0.7183], ["Hf", 0.9457, 0.7358, 0.6815], ["O", 0.1951, 0.4273, 0.3417], ["O", 0.1803, 0.5006, 0.5574], ["La", 0.5368, 0.8112, 0.248], ["O", 0.4457, 0.1117, 0.5198], ["O", 0.1746, 0.3716, 0.6396], ["O", 0.5302, 0.5049, 0.793], ["O", 0.2472, 0.3996, 0.4804], ["O", 0.4555, 0.6444, 0.3076], ["O", 0.5907, 0.1852, 0.3141], ["O", 0.9647, 0.7115, 0.3149], ["O", 0.8558, 0.1871, 0.4834], ["O", 0.8955, 0.4637, 0.2991], ["La", 0.0246, 0.458, 0.6321], ["O", 0.5775, 0.9513, 0.4911], ["Hf", 0.8944, 0.077, 0.4195], ["O", 0.229, 0.7843, 0.7434], ["O", 0.2716, 0.1722, 0.4987], ["O", 0.5472, 0.4181, 0.4617], ["La", 0.549, 0.2814, 0.3901], ["O", 0.9432, 0.4284, 0.4005], ["Hf", 0.7197, 0.5755, 0.4415], ["O", 0.1338, 0.8935, 0.6869], ["Hf", 0.2342, 0.7644, 0.6626], ["O", 0.4434, 0.8853, 0.6695], ["O", 0.6532, 0.7752, 0.7722], ["O", 0.6785, 0.7325, 0.5583], ["Hf", 0.0064, 0.3781, 0.3352], ["O", 0.7038, 0.7969, 0.2501], ["O", 0.331, 0.1564, 0.3782], ["O", 0.2471, 0.275, 0.7196], ["O", 0.7383, 0.4787, 0.3803], ["Hf", 0.9297, 0.5782, 0.3719], ["O", 0.8215, 0.9617, 0.4874], ["La", 0.2226, 0.2783, 0.3994], ["Hf", 0.5937, 0.6092, 0.73], ["O", 0.3969, 0.0982, 0.6257], ["La", 0.0877, 0.6752, 0.257], ["O", 0.4358, 0.6654, 0.5085], ["O", 0.9059, 0.4924, 0.8219], ["O", 0.4388, 0.942, 0.8867], ["O", 0.8772, 0.2138, 0.6275], ["O", 0.1131, 0.4858, 0.2588], ["La", 0.106, 0.5686, 0.7742], ["Hf", 0.8359, 0.1842, 0.703], ["O", 0.336, 0.0152, 0.7836], ["Hf", 0.7218, 0.3587, 0.5371], ["O", 0.6158, 0.6573, 0.4623], ["La", 0.4688, 0.0682, 0.7153], ["O", 0.6815, 0.0369, 0.2427], ["O", 0.4172, 0.4865, 0.4027], ["Hf", 0.8479, 0.1162, 0.5582], ["O", 0.854, 0.725, 0.6116], ["Hf", 0.3963, 0.2094, 0.5665], ["Hf", 0.5528, 0.8342, 0.7205], ["La", 0.6241, 0.5476, 0.6047], ["O", 0.0951, 0.914, 0.5169], ["La", 0.8644, 0.9329, 0.769], ["O", 0.2134, 0.1799, 0.5904], ["H", 0.1687, 0.9571, 0.2287], ["H", 0.8106, 0.4011, 0.29], ["H", 0.1363, 0.4392, 0.2353], ["H", 0.7658, 0.0767, 0.2284], ["H", 0.9692, 0.1339, 0.868], ["H", 0.515, 0.0186, 0.8776], ["H", 0.2864, 0.2674, 0.8653], ["H", 0.9135, 0.5604, 0.8439]]}, "definitions": "The barrier for holes is the channel's valence edge less the insulator's, and that for electrons is the insulator's conduction edge less the channel's. By our own rule, the glass's valence edge passes over one filled level for every 20 anions, which in oxides usually puts it 0.2 to 0.7 eV under the highest, and with nitrogen can put it further. Its conduction edge passes over up to as many empty levels that are spread over fewer than ten atoms.", "run_times": ["r²SCAN and HSE06 on the channel in our DFT code, 2 runs (3 to 12 atoms): 17 to 235 s each on 16 vCPUs (AMD EPYC, Intel Xeon).", "melt, quench and vibrations of the glass with PET-MAD, 6 runs (98 atoms): 1,473 to 1,861 s each on 4 vCPUs (AMD EPYC).", "r²SCAN relaxation of the glass in our DFT code, 6 runs (98 atoms): 194 to 507 s each on 16 vCPUs (AMD EPYC, Intel Xeon).", "levels of the glass in our DFT code, once with HSE06 and twice with dielectric-dependent PBE0, 6 runs (98 atoms): 481 to 1,260 s each on 16 vCPUs (AMD EPYC, Intel Xeon).", "melt and quench of the film with PET-MAD, 16 runs (138 atoms): 2,335 to 3,879 s each on 4 vCPUs (AMD EPYC).", "relaxation of the sheet on the film with PET-MAD and D3, 16 runs (174 atoms): 405 to 807 s each on 4 vCPUs (AMD EPYC).", "r²SCAN+rVV10 relaxation of the stack in our DFT code, 16 runs (174 atoms): 125 to 255 s each on 16 vCPUs (AMD EPYC, Intel Xeon)."]}